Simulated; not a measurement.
{"formula": "Ca3EuCl4F4", "space_group": "P4mm", "property": "refractive index and optical absorption", "method": {"name": "r²SCAN by independent particles, moved to HSE06's gap, without excitons, local fields, phonons or spin–orbit coupling", "program": "dft", "known_error": "We have no test on magnets, and in our tests on 54 other crystals with direct gaps over 1.2 eV, it missed the refractive index measured below the gap by 3% on average."}, "notes": ["The onsets share the error of HSE06's gap. In our tests on three rock-salt chalcogenides of divalent europium, HSE06's gap was 1 to 1.5 eV narrower than the measured one, and we have no test on its other compounds.", "The remaining notes are on the crystal's structure and ground state.", "r²SCAN can make the volume of a compound of divalent Eu 5% too small.", "r²SCAN puts europium's filled 4f states too high, so the real gap may be much wider than r²SCAN's.", "r²SCAN can choose the wrong magnetic order, or give one to a crystal that really has none."], "caution": "Some of these results are doubtful; see the notes after them.", "structure": {"cell": {"a": 3.93, "c": 13.743}, "sites": [["Ca", "1a", 0, 0, 0], ["Ca", "1a", 0, 0, 0.4884], ["Ca", "1b", 0.5, 0.5, 0.1898], ["Eu", "1b", 0.5, 0.5, 0.6924], ["Cl", "1a", 0, 0, 0.2664], ["Cl", "1a", 0, 0, 0.771], ["Cl", "1b", 0.5, 0.5, 0.4081], ["Cl", "1b", 0.5, 0.5, 0.9193], ["F", "2c", 0.5, 0, 0.0935], ["F", "2c", 0.5, 0, 0.5827]], "relaxed_in": "r²SCAN", "starting_structure": "a calculated one, made by putting other elements into a structure from the Materials Project or the Crystallography Open Database and relaxing it with the learned potential PET-OMat"}, "values": {"refractive_index_at_long_wavelengths": 1.7, "electronic_permittivity": 2.88, "refractive_index_at_589_nm": 1.72, "refractive_index_at_589_nm_by_polarisation": {"across c": 1.73, "along c": 1.69}, "birefringence_at_long_wavelengths": 0.035, "birefringence_at_589_nm": 0.042, "abbe_number": 40, "onset_of_direct_absorption_at_1_per_μm_eV": 3.34, "onset_above_band_gap_eV": 0.1, "onset_of_direct_absorption_at_10_per_μm_eV": 9.36, "direct_absorption_at_589_nm_per_μm": 0, "efficiency_of_an_ideal_solar_cell_0.5_μm_thick_by_direct_absorption_percent": 1.7}, "ground_state": {"method": "r²SCAN", "program": "dft", "energy_above_hull_meV_per_atom": 6, "magnetic_order": "ferromagnetic", "kind_of_order_is_decided_in_this_method": false}, "notes_on_the_results": {"notes": ["Every transition is moved up by 2.05 eV, which makes the least direct gap 3.29 eV, as in HSE06. The band gap in HSE06 is 3.23 eV, and without phonons nothing is absorbed between the two.", "The transition across r²SCAN's least direct gap, at Γ, is weak: its Kane energy 2|p|²/m is 0.09 eV, as a mean over polarisations (0.14 across c and 0.00 along c). That is summed over the 2 transitions within about 0.03 eV of the lowest. No transition at that point up to 3.0 eV higher has a mean Kane energy of 1 eV.", "Some polarisation reaches 1 per μm at 3.32 eV, and at 4.41 eV all of them do, a spread of 1.09 eV. By axis, it is first reached at 3.32 eV across c and 4.41 eV along c.", "Up to 10 eV, the mean ε₂, smoothed by 0.1 eV, has a peak of 0.50 at 4.9 eV.", "The shift exceeds the gap that it corrects, so the strength of the absorption near the edge is uncertain. Where that absorption is strong, the index is uncertain too, even at long wavelengths. In a magnet one shift for all transitions is crude, and those within an ion's own shell, which colour many such crystals, are missing. r²SCAN misplaces the f levels of Eu, so the transitions from or to them are unreliable.", "The remaining notes are on the crystal's structure and ground state.", "The magnetic order is undecided, since the lowest states are too close to rank with confidence."]}, "run_times": {"this_property": ["HSE06 single point with band energies (12 atoms, 36 k-points, bands at 3 k-points, spin-polarised): 23 s on 16 vCPUs (AMD EPYC 9R45).", "r²SCAN single point with independent-particle optics (12 atoms, 256 k-points, 128-point k-mesh for the optics, 125 bands, k·p interpolation between the k-points, spin-polarised): 3.2 min on 4 vCPUs (Intel Xeon).", "r²SCAN single point with independent-particle optics (12 atoms, 256 k-points, 1 k-point for the optics, 44 empty bands, spin-polarised): 2.5 min on 4 vCPUs (Intel Xeon).", "Together these used 29 vCPU-minutes."]}}